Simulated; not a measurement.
{"formula": "BaMoO3(SeO3)", "space_group": "P2_1/c", "property": "spin–orbit splittings at the band edges", "method": {"name": "r²SCAN with spin–orbit coupling", "program": "dft", "known_error": "In our tests on 11 semiconductors with no atom heavier than tellurium, r²SCAN's split-off energies were typically 5% under the measured ones (in Carrier and Wei, arXiv:cond-mat/0403409), while its gaps are usually too narrow, and its spin splittings have had only one test against measurement (Sakano et al., arXiv:1205.3005)."}, "notes": ["The bands, and so the gap, were made self-consistent with spin–orbit coupling, with no atom moved.", "The crystal has an inversion, which with time reversal keeps every level twofold, so no band's spins are split.", "Coordinates of k are in the reciprocal axes of the conventional cell.", "The remaining notes are on the crystal's structure and ground state.", "In a wide-gap oxide of Ti, V, Nb, Ta, Mo or W, the gap in r²SCAN is typically 0 to 15% below the measured edge of absorption, by our tests."], "values": {"r²SCAN_gap_without_the_coupling_eV": 3.42, "r²SCAN_gap_with_the_coupling_eV": 3.41, "valence_top_at": "zone-boundary point k = (0.5, 0.5, −0.5)", "conduction_bottom_at": "Γ", "valence_spin_splitting_meV": 0, "valence_spin_splitting_coefficient_α_eV_Å": 0, "conduction_spin_splitting_meV": 0, "conduction_spin_splitting_coefficient_α_eV_Å": 0}, "structure": {"cell": {"a": 6.274, "b": 10.217, "c": 8.399, "beta": 95.21}, "sites": [["Ba", "4e", 0.2335, 0.1906, 0.0124], ["Mo", "4e", 0.2731, 0.5793, 0.2319], ["Se", "4e", 0.2084, 0.6025, 0.8243], ["O", "4e", 0.0611, 0.0173, 0.2254], ["O", "4e", 0.0834, 0.7388, 0.7409], ["O", "4e", 0.1058, 0.6137, 0.0043], ["O", "4e", 0.3114, 0.088, 0.6982], ["O", "4e", 0.3163, 0.5894, 0.4414], ["O", "4e", 0.4927, 0.153, 0.3258]], "relaxed_in": "r²SCAN", "starting_structure": "a calculated one from the Materials Project"}, "ground_state": {"method": "r²SCAN", "program": "dft", "energy_above_hull_meV_per_atom": 0, "magnetic_order": "none"}, "notes_on_the_results": {"notes": ["Without the coupling, neither edge is a threefold level that lies clear of the other bands, so no split-off energy is given."]}, "run_times": {"this_property": ["r²SCAN+SOC single point with band energies (36 atoms, 24 k-points, with a search for the band edges over many further k-points): 42 s on 16 vCPUs (AMD EPYC)."]}}